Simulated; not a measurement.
{"formula": "FeRh", "space_group": "Pm-3m", "property": "dilute substitutional solute", "of": {"solute": "As"}, "method": {"name": "r²SCAN supercell, relaxed in a fixed cell and corrected for its strain", "program": "dft", "known_error": "In pure non-magnetic metals, plain r²SCAN missed 22 measured heats of solution by 0.13 eV on average and up to 0.5, 32 changes of volume by 0.6 Å³ and up to 3.8, with transition metals' the worst, and 18 bindings with a vacancy by 0.07 eV and up to 0.2, and all three heats at saturation were 0.3 to 0.7 eV too high; no compound was checked; no magnet was checked in this functional."}, "notes": ["One atom of As took the place of one of Fe or Rh in a ferromagnetic supercell of 64 atoms that repeats every 10.4 Å, and the atoms were relaxed in the fixed cell. Each of two unlike sites was calculated.", "The remaining notes are on the crystal's structure and ground state.", "r²SCAN can give a metal moments that are too large, or that the real one lacks, and can choose the wrong order."], "caution": "The crystal's structure or ground state is in some doubt; see the notes after the results.", "structure": {"cell": {"a": 2.992}, "sites": [["Fe", "1a", 0, 0, 0], ["Rh", "1b", 0.5, 0.5, 0.5]], "relaxed_in": "r²SCAN", "starting_structure": "a measured one from the Crystallography Open Database"}, "values": {"replaces": "Fe", "heat_of_solution_from_its_element_eV": -0.42, "chemical_potential_of_the_replaced_atom_for_that_heat_from_its_element_eV": -0.46, "heat_of_solution_at_saturation_eV": 0.83, "change_of_volume_Å3_per_solute_atom": 0.4}, "ground_state": {"method": "r²SCAN", "program": "dft", "energy_above_hull_meV_per_atom": 0, "magnetic_order": "ferromagnetic"}, "notes_on_the_results": {"notes": ["Its heat of solution on Fe is −0.42 eV, counted from black As (space group Cmce, not its usual form), so dissolving it gives off heat. That is for the growth of the host that favours the solute most, with a chemical potential, counted from the element at 0 K, of −0.46 eV for Fe, in equilibrium with solid FeRh₇ from Alexandria. The heat would be 1.42 eV on Rh, in the growth that favours each. So those differences needn't be site preferences. The As prefers the site of Fe to that of Rh by 2.15 eV where the host is grown poorest in Fe, and the site of Fe to that of Rh by 1.54 eV where it is poorest in Rh. At saturation the heat on Fe is 0.83 eV, with chemical potentials, counted from the elements at 0 K, of −0.95 eV for As and −0.16 eV for Fe, in equilibrium with solid Fe₉Rh₇ (structure by analogy) and solid Rh₂As from the Materials Project. That heat depends on how stable solid Fe₉Rh₇ really is, for which only a predicted structure was used. The higher the heat at saturation, the less dissolves.", "With the As on Fe, relaxing moves the nearest atoms: 8 Rh by 0.05 Å inwards; 6 Fe by 0.07 Å outwards. The As stays on the site, and as nearest neighbours has 8 Rh at 2.54 Å and 6 Fe at 3.07 Å. By the cell's stress and the host's bulk modulus, each atom of As would swell the crystal by 0.4 Å³, or 3% of a mean atom's volume. The As has next to no moment. It changes the crystal's net moment by −5.12 μB.", "On Rh the As would change the volume by +0.7 Å³, and has 8 Fe at 2.57 Å and 6 Rh at 3.06 Å.", "No site between the atoms was calculated. Each cell was relaxed again after the As had been pushed 0.3 Å off its place, so that no symmetry could hold it. That gained no more than 0.02 eV. A lower form may still have been missed. Zero-point motion and the entropy of vibrations are left out.", "The remaining notes are on the crystal's structure and ground state.", "The ground state leaves out spin–orbit coupling, which is strong on Rh, and can change or remove the moments, and with them the order and any gap."]}, "run_times": {"this_property": ["Choice of a supercell: 3 s on 16 vCPUs (AMD EPYC).", "r²SCAN single point, 3 runs (2 atoms, 6,912 k-points, spin-polarised): 6 to 14 s each on 4 vCPUs (Intel Xeon), summing to 29 s.", "r²SCAN single point, 2 runs (64 atoms, 6×6×6 k-mesh, spin-polarised): 1.9 min each on 16 vCPUs (Intel Xeon).", "r²SCAN relaxation in a fixed cell, 6 runs (64 atoms, 3×3×3 k-mesh, spin-polarised): from 25 s (3 steps) to 6.6 min (5 steps) on 16 vCPUs, summing to 13 min.", "Together these used 4.4 vCPU-hours.", "Its runs, timed or not, include those on the perfect crystal, but not any shared ones behind its elements' energies and its competing phases."]}}